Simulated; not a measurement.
{"formula": "Na2LiBN2", "space_group": "C2/m", "property": "effective masses", "method": {"name": "r²SCAN without spin–orbit coupling or phonons, as the bare bands' conductivity masses, averaged over each edge's carriers at 300 K", "program": "The DFT code and BoltzTraP2 26.3.1", "known_error": "In our tests against HSE06 with spin–orbit coupling, r²SCAN's mean masses were 8% off for the electrons of 12 semiconductors and 13% off for the holes of nine, which were mostly too light."}, "notes": ["A carrier's mass is the harmonic mean over directions.", "The distance to the next band is the least at one k-point, among the states within 0.1 eV of the edge.", "Coordinates of k are in the reciprocal axes of the conventional cell.", "The remaining notes are on the crystal's structure and ground state.", "The gap in r²SCAN is typically 20 to 30% too narrow, by our tests."], "structure": {"cell": {"a": 9.856, "b": 3.841, "c": 8.651, "beta": 120.2}, "sites": [["Na", "4i", 0.1052, 0, 0.3896], ["Na", "4i", 0.2825, 0, 0.7999], ["Li", "4i", 0.3423, 0, 0.1299], ["B", "2a", 0, 0, 0], ["B", "2d", 0, 0.5, 0.5], ["N", "4i", 0.0953, 0, 0.9304], ["N", "4i", 0.3453, 0, 0.3841]], "relaxed_in": "r²SCAN", "starting_structure": "a calculated one, made by putting other elements into a structure from the Materials Project or the Crystallography Open Database and relaxing it with the learned potential PET-OMat"}, "values": {"electron_mass_mₑ": 0.52, "electron_masses_by_direction_mₑ": {"along b": 0.42, "at 12° from c": 0.58, "at 12° from the normal to the bc plane": 0.6}, "electron_density_of_states_mass_mₑ": 0.52, "effective_density_of_conduction_states_at_300_K_per_cm3": 9.3e+18, "conduction_bottom_at": "Γ", "distance_to_the_next_conduction_band_eV": 1.95, "hole_mass_mₑ": 2.1, "hole_masses_by_direction_mₑ": {"along b": 1.0, "at 16° from a": 2.7, "at 16° from the normal to the ab plane": 11}, "hole_density_of_states_mass_mₑ": 2.7, "effective_density_of_valence_states_at_300_K_per_cm3": 1.1e+20, "valence_top_at": "zone-boundary point k = (1, 0, 0)", "distance_to_the_next_valence_band_eV": 0.03}, "ground_state": {"method": "r²SCAN", "program": "dft", "energy_above_hull_meV_per_atom": 31, "magnetic_order": "none"}, "run_times": {"this_property": ["r²SCAN single point with band energies, 5 runs (12 atoms, 72 k-points): from 7 s to 9 s (both of those: bands at 320 k-points) on 16 vCPUs (Intel Xeon), summing to 41 s.", "BoltzTraP2, band interpolation and Boltzmann transport (12 atoms, 4 bands, 645 irreducible k-points): 8 s on 4 vCPUs (Intel Xeon).", "Together these used 11 vCPU-minutes."]}}